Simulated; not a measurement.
{"formula": "ZnNi2O4", "space_group": "I4_1/amd", "property": "refractive index and optical absorption", "method": {"name": "r²SCAN+U by independent particles, moved to HSE06's gap, without excitons, local fields, phonons or spin–orbit coupling", "program": "dft", "known_error": "We have no test on magnets, and in our tests on 54 other crystals with direct gaps over 1.2 eV, it missed the refractive index measured below the gap by 3% on average."}, "notes": ["HSE06 can hold up moments and open a false gap in a compound that is really a metal, as many with one d electron or a mixed valence are.", "The onsets share the error of HSE06's gap. In our tests on 44 magnetic insulators of 3d metals, HSE06 missed the measured gap, mostly an edge of absorption, by 0.7 eV on average, and was usually too wide.", "Coordinates of k are in the reciprocal axes of the conventional cell.", "The remaining notes are on the crystal's structure and ground state.", "In our tests on oxides, the gap in r²SCAN with a U missed measured ones by 0.5 eV on average, and was about as often too wide as too narrow.", "r²SCAN+U can choose the wrong magnetic order, or give one to a crystal that really has none."], "caution": "Some of these results are doubtful; see the notes after them.", "structure": {"origin_choice": 2, "cell": {"a": 5.602, "c": 8.8}, "sites": [["Zn", "4a", 0, 0.75, 0.125], ["Ni", "8d", 0, 0, 0.5], ["O", "16h", 0, 0.0241, 0.2618]], "relaxed_in": "r²SCAN+U (U = 2.4 eV on Ni)", "starting_structure": "a calculated one from the Open Quantum Materials Database"}, "values": {"refractive_index_at_long_wavelengths": 2.58, "electronic_permittivity": 6.68, "refractive_index_at_589_nm": 3.47, "refractive_index_at_589_nm_by_polarisation": {"across c": 3.22, "along c": 3.93}, "birefringence_at_long_wavelengths": 0.277, "birefringence_at_589_nm": 0.713, "abbe_number": null, "onset_of_direct_absorption_at_1_per_μm_eV": 1.99, "onset_above_band_gap_eV": 0.36, "onset_of_direct_absorption_at_10_per_μm_eV": 2.12, "direct_absorption_at_589_nm_per_μm": 8.4, "efficiency_of_an_ideal_solar_cell_0.5_μm_thick_by_direct_absorption_percent": 17.9}, "ground_state": {"method": "r²SCAN+U", "program": "dft", "energy_above_hull_meV_per_atom": 0, "magnetic_order": "ferromagnetic", "kind_of_order_is_decided_in_this_method": false}, "notes_on_the_results": {"notes": ["Every transition is moved up by 1.54 eV, which makes the least direct gap 1.99 eV, as in HSE06. The band gap in HSE06 is 1.64 eV, and without phonons nothing is absorbed between the two.", "The transition across r²SCAN+U's least direct gap, at a point near k = (0.4, 0.4, 0.5), is weak: its Kane energy 2|p|²/m is 0.05 eV, as a mean over polarisations (0.07 across c and 0.00 along c). The first transition at that point whose mean Kane energy is 1 eV or more lies 2.95 eV higher.", "Up to 9 eV, the mean ε₂, smoothed, has peaks of 5.0 at 2.7 eV, 6.0 at 4.1 eV, 6.8 at 5.5 eV and 4.6 at 6.6 eV.", "Light of 589 nm lies above the direct gap, so the index there is the real part of a complex one, which we haven't tested and which can change fast with the wavelength. The mean index doesn't rise from 656 nm to 486, where it is 3.06 and 2.95, so it has no Abbe number.", "Sunlight (AM1.5G) offers 24.4 mA/cm² above the band gap of 1.64 eV, of which a film 500 nm thick on a mirror, with no reflection at its front, absorbs 14.7 by direct transitions. With only the radiative loss of a perfect absorber with that gap, a film's efficiency would be 17.9%. With so indirect a gap a real film also absorbs with a phonon's help, as silicon does, and could be far more efficient. That is as uncertain as the absorption near the edge.", "The shift exceeds the gap that it corrects, so the strength of the absorption near the edge is uncertain. Where that absorption is strong, the index is uncertain too, even at long wavelengths. In a magnet one shift for all transitions is crude, and those within an ion's own shell, which colour many such crystals, are missing.", "The remaining notes are on the crystal's structure and ground state.", "The magnetic order is undecided, since the lowest states are too close to rank with confidence."]}, "run_times": {"this_property": ["HSE06 single point with band energies (14 atoms, 75 k-points, bands at 5 k-points, spin-polarised): 40 s on 16 vCPUs (AMD EPYC).", "r²SCAN+U single point with independent-particle optics, 2 runs (14 atoms, 9×9×9 k-mesh, spin-polarised): 39 s (1 k-point for the optics, 37 empty bands) and 6.9 min (55 empty bands) on 16 vCPUs (AMD EPYC).", "Together these used 2.2 vCPU-hours."]}}